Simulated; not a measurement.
{"formula": "Ho5V2O12", "space_group": "P-1", "property": "altermagnetism and spin splitting", "method": {"name": "r²SCAN+U (U = 1 eV on V)", "program": "our DFT code", "known_error": "Its classing of a given order agreed with a second analysis for all 137 antiferromagnets in our tests, so it is as sure as the calculated order and structure."}, "notes": ["These values belong to the calculated collinear order, which may well not be the real one, and another order would have others.", "The class leaves out the moments of the 4f electrons that are held in the core, and so holds only while those have no order of their own.", "The remaining notes are on the crystal's structure and ground state.", "Ho is calculated as trivalent, with its 4f electrons held in the core, so their moment and levels are left out. Its PAW file is pslibrary's, regenerated with an added f projector that was set by agreement with VASP.", "r²SCAN+U can choose the wrong magnetic order, or give one to a crystal that really has none.", "A U can give moments to a compound with one d electron that really has none, as it does the metal SrVO₃, and VO₂, whose ions really pair."], "caution": "The crystal's structure or ground state is in some doubt; see the notes after the results.", "structure": {"cell": {"a": 5.722, "b": 6.66, "c": 7.214, "alpha": 105.66, "beta": 90.23, "gamma": 115.29}, "sites": [["Ho", "1a", 0, 0, 0], ["Ho", "2i", 0.3075, 0.6116, 0.1414], ["Ho", "2i", 0.3077, 0.6197, 0.6697], ["V", "2i", 0.2333, 0.0003, 0.4801], ["O", "2i", 0.0034, 0.0016, 0.6859], ["O", "2i", 0.0955, 0.6914, 0.9225], ["O", "2i", 0.101, 0.6833, 0.4235], ["O", "2i", 0.4045, 0.3066, 0.0757], ["O", "2i", 0.4171, 0.3179, 0.5806], ["O", "2i", 0.4882, 1, 0.3173]], "relaxed_in": "r²SCAN+U (U = 1 eV on V)", "starting_structure": "a calculated one from the Alexandria database"}, "values": {"is_altermagnet_without_4f_moments": false, "largest_spin_moment_within_a_sphere_without_4f_moments_μB": 0.4}, "ground_state": {"method": "r²SCAN+U", "program": "our DFT code", "energy_above_hull_meV_per_atom": 7, "magnetic_order_without_4f_moments": "antiferromagnetic"}, "notes_on_the_results": {"notes": ["In the calculated order, spins are parallel out to 2.69 Å, and opposed in all of the V–V pairs at 3.07 Å. The real crystal's pattern can be another.", "It isn't an altermagnet, since a translation takes one spin's atoms to the other's, which makes the two spins' bands the same at every k-point. None of the orders that were searched is one.", "The remaining notes are on the crystal's structure and ground state.", "The crystal's relaxation began in space group C2/m with 19 atoms in the primitive cell, and didn't keep that symmetry.", "The pattern of the opposed spins is in doubt, since the order that was lowest in rougher runs seems to lack a change of structure by which the ground state gained."]}}